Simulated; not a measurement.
{"formula": "KSrMnCl6", "space_group": "C2/c", "property": "relaxed structure and formation energy", "method": {"name": "r²SCAN+U+rVV10 (U = 1.7 eV on Mn)", "program": "dft", "known_error": "On oxides and halides with a U in our tests, it missed measured formation enthalpies by 0.03 eV per atom and volumes by 2% on average. Its competing phases and elements may have used any of our builds. Put on one zero, their energies agreed within 0.13 meV per atom in nine of ten, but about one magnetic run in fifty ended in another state."}, "notes": ["A learned potential took the relaxation's first steps, and DFT finished it. No distortion of lower symmetry was looked for, except any that an order of spins or orbitals brings, so the crystal may be unstable against one.", "The hull is built from a list of measured and predicted phases of these elements, in the same method. Most of those were relaxed by a learned potential and then loosely by DFT, which in a few left the potential's cell as it was.", "The energies of the metals with a U, and of O₂, F₂ and Cl₂, each have a shift that is fitted to measured formation enthalpies.", "A label such as Cl1 counts that element's sites, in the structure's order.", "The formation energy is relative to bcc K, fcc Sr (ferromagnetic in r²SCAN+rVV10, unlike the real metal; the moments lower that metal by about 8 meV per Sr atom), Mn's fitted energy and Cl₂'s fitted energy.", "Our list of phases has no other structure of this formula, so none was compared.", "In our tests on five chlorides and bromides, the gap in r²SCAN with a U was up to 1.5 eV too narrow.", "r²SCAN+U+rVV10 can choose the wrong magnetic order, or give one to a crystal that really has none."], "caution": "Some of these results are doubtful; see the notes after them.", "structure": {"cell": {"a": 7.241, "b": 11.787, "c": 12.295, "beta": 93.01}, "sites": [["K", "4a", 0, 0, 0], ["Sr", "4e", 0, 0.3208, 0.25], ["Mn", "4e", 0, 0.6641, 0.25], ["Cl", "8f", 0.1297, 0.4755, 0.8644], ["Cl", "8f", 0.1488, 0.1979, 0.8588], ["Cl", "8f", 0.2203, 0.1651, 0.3709]], "relaxed_in": "r²SCAN+U+rVV10 (U = 1.7 eV on Mn)", "before_relaxation": {"source": "a calculated one from the Alexandria database", "space_group": "P-31c", "cell": {"a": 7.062, "c": 13.073}, "sites": [["K", "2b", 0, 0, 0], ["Sr", "2c", "1/3", "2/3", 0.25], ["Mn", "2d", "2/3", "1/3", 0.25], ["Cl", "12i", 0.0526, 0.3942, 0.6419]]}}, "values": {"formation_energy_eV_per_atom": -1.961, "energy_above_hull_meV_per_atom": 84, "band_gap_eV": 0.7, "gap_is_direct": false, "least_direct_gap_eV": 0.72, "density_g_per_cm3": 2.5, "volume_Å3_per_atom": 29.11, "magnetic_order": "ferromagnetic", "kind_of_order_is_decided_in_this_method": false, "net_moment_μB_per_formula_unit": 4.0, "dimensions_of_bonding": 3, "is_polar": false, "nearest_neighbours_Å": {"Mn–Cl": 2.33, "Sr–Cl": 2.81, "K–Cl": 3.02}, "neighbours": {"K": "6 Cl (2 at 3.02, 2 at 3.10 and 2 at 3.13 Å) [KCl₆ octahedron, angles 83 to 97°]", "Sr": "6 Cl (2 at 2.81, 2 at 2.91 and 2 at 2.94 Å) [SrCl₆ octahedron, angles 69 to 101°]", "Mn": "6 Cl (4 at 2.33 and 2 at 2.57 Å) [MnCl₆ octahedron, uneven bonds]", "Cl1": "1 Mn at 2.33 Å, 1 Sr at 2.91 Å and 1 K at 3.10 Å", "Cl2": "1 Mn at 2.33 Å, 1 Sr at 2.94 Å and 1 K at 3.13 Å", "Cl3": "1 Mn at 2.57 Å, 1 Sr at 2.81 Å and 1 K at 3.02 Å"}, "lowest_mixture_of_other_formulas": [{"formula": "K2MnCl6", "space_group": "Fm-3m", "share_of_atoms": 0.5, "formation_energy_eV_per_atom": -1.639, "structure_is_from": "the Materials Project"}, {"formula": "SrCl2", "space_group": "Pnma", "share_of_atoms": 0.333, "formation_energy_eV_per_atom": -2.857, "structure_is_by_analogy": true}, {"formula": "MnCl2", "space_group": "R-3m", "share_of_atoms": 0.167, "formation_energy_eV_per_atom": -1.635, "structure_is_from": "the Materials Project"}], "energy_above_that_mixture_meV_per_atom": 84}, "notes_on_the_results": {"notes": ["The lowest orders that were compared lie within 1 meV per magnetic atom of each other, so in this method the crystal would order only below about 10 K, if at all, unless other pairs of spins couple more strongly.", "The crystal's relaxation began in space group P-31c with 18 atoms in the primitive cell, and didn't keep that symmetry.", "Through its 6 Cl, Sr shares edges with 3 Mn. Through its 6 Cl, Mn shares edges with 3 Sr. That count leaves out K.", "The SrCl₂ in the mixture lies 9 meV per atom below a measured form, which is in space group Fm-3m (COD 1541509).", "The magnetic order is undecided, since the lowest states are too close to rank with confidence.", "Occupations of the d shells' natural orbitals, out of 1 for each spin, with U = 1.7 eV on Mn: Mn, majority 1.00 × 3, 0.99, 0.59 and minority 0.24, 0.16, 0.06, 0.05 × 2.", "The electrons with a U may settle in several states, and this is the lowest that a search found in this cell.", "The band gap is indirect, from Γ to the zone-boundary point k = (0, 1, 0). Both edges of the gap belong to the majority spin. The least direct gap within one spin lies at a point near k = (0.24, 1, −0.29). Here k is in the reciprocal axes of the conventional cell."]}, "run_times": {"relaxation_and_ground_state": ["The learned potential PET-OMat, first guess at the structure, which DFT may not use (18 atoms): 5 s on 4 vCPUs (AMD EPYC).", "r²SCAN+U+rVV10 single point, 5 runs (18 atoms, 32 k-points, spin-polarised): 2.4 to 4.7 min each on 4 vCPUs (Intel Xeon), summing to 16 min.", "r²SCAN+U+rVV10 search for the lowest filling of the orbitals, 3 runs (18 atoms, spin-polarised, light settings): from 43 s (9 k-points) to 11 min (12 k-points) on 4 vCPUs (Intel Xeon), summing to 12 min.", "r²SCAN+U+rVV10 single point, 5 runs (18 atoms, spin-polarised): from 19 s (12 k-points, light settings) to 2.6 min (32 k-points) on 4 vCPUs (Intel Xeon), summing to 4.6 min.", "r²SCAN+U+rVV10 single point, 18 runs (spin-polarised): from 11 s (18 atoms, 108 k-points) to 93 s (36 atoms, 54 k-points) on 16 vCPUs, summing to 8.0 min.", "r²SCAN+U+rVV10 relaxation, 3 runs (18 atoms, spin-polarised): from 20 s (40 k-points, 2 steps) to 45 s (45 k-points, 6 steps) on 16 vCPUs (Intel Xeon), summing to 1.7 min.", "r²SCAN+U+rVV10 single point with band energies, 2 runs (18 atoms, 108 k-points, spin-polarised): 16 s (bands at 37 k-points) and 68 s (bands at 79 k-points) on 16 vCPUs.", "Together these used 5.2 vCPU-hours."]}}